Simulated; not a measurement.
{"formula": "MgAg2Zn9", "space_group": "R-3m", "property": "electric field gradients and quadrupole couplings", "method": {"name": "r²SCAN", "program": "dft", "known_error": "In our tests on 74 crystals, 83 quadrupole couplings of various elements lay typically 10% from the measured ones, and within 25% four times in five, though small ones can be far off."}, "notes": ["The gradients are for atoms at rest. Vzz is the tensor's principal value of largest size. A coupling is the size of eQVzz/h, for the isotope's tabulated quadrupole moment Q (Stone, IAEA, INDC(NDS)-0833, 2021). A site's number counts its element's sites in the structure's order."], "caution": "Some of these results are doubtful; see the notes after them.", "values": {"sites": {"Mg": {"Vzz_1e21_V_per_m2": 1.17, "asymmetry": 0.0, "isotope": "25Mg", "quadrupole_coupling_size_MHz": 5.62, "highest_NQR_line_MHz": 1.69}, "Ag": {"Vzz_1e21_V_per_m2": null}, "Zn1": {"Vzz_1e21_V_per_m2": -4.25, "asymmetry": 0.0, "Vzz_axis": "along c", "isotope": "67Zn", "quadrupole_coupling_size_MHz": 12.5, "highest_NQR_line_MHz": 3.76}, "Zn2": {"Vzz_1e21_V_per_m2": -2.31, "asymmetry": 0.0, "Vzz_axis": "along c", "isotope": "67Zn", "quadrupole_coupling_size_MHz": 6.81, "highest_NQR_line_MHz": 2.04}, "Zn3": {"Vzz_1e21_V_per_m2": -2.9, "asymmetry": 0.64, "Vzz_axis": "at 34° to its shortest bond (to Zn)", "isotope": "67Zn", "quadrupole_coupling_size_MHz": 8.56, "highest_NQR_line_MHz": 2.41}}}, "structure": {"cell": {"a": 5.046, "c": 24.986}, "sites": [["Mg", "3a", 0, 0, 0], ["Ag", "6c", 0, 0, 0.1424], ["Zn", "3b", 0, 0, 0.5], ["Zn", "6c", 0, 0, 0.3333], ["Zn", "18h", 0.1648, 0.8352, 0.2479]], "relaxed_in": "r²SCAN", "starting_structure": "a calculated one from the Alexandria database"}, "ground_state": {"method": "r²SCAN", "program": "dft", "energy_above_hull_meV_per_atom": 13, "magnetic_order": "none"}, "notes_on_the_results": {"notes": ["In 10²¹ V/m², Vzz comes out as +1.12 (asymmetry 0.00) at Ag. That isn't given as a value, since it changes much with the k-points.", "At Zn2, a coarser mesh of k-points changes the gradient by 10%.", "At Zn3, a coarser mesh of k-points changes the gradient by 8%.", "At Mg, a coarser mesh of k-points may change the gradient by up to a quarter, or by 0.04 × 10²¹ V/m² where it is small."]}, "run_times": {"this_property": ["r²SCAN single point with electric field gradients (12 atoms, 1,323 k-points): 17 s on 16 vCPUs (AMD EPYC).", "r²SCAN single point with electric field gradients (12 atoms, 500 k-points): 21 s on 4 vCPUs (AMD EPYC).", "Together these used 5.9 vCPU-minutes."]}}